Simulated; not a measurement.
{"formula": "CaGeTe2", "space_group": "Pm", "property": "second-order optical susceptibility", "method": {"name": "r²SCAN perturbation theory to third order, for the electrons at low frequency with the ions held, on the structure from r²SCAN+rVV10", "program": "The DFT code, with our own scripts for the figures over directions", "known_error": "In our tests on CdTe, ZnGeP₂, GaAs and ZnO, whose gaps in r²SCAN are under 1.5 eV, the largest entries were 1.2, 1.2, 1.35 and 3.2 times those measured with infrared light (ZnO's by Zu et al., arXiv:2304.14532), and a smaller entry was far rougher."}, "notes": ["The response has local fields but no excitons, and keeps r²SCAN's own gap, which is about 1.4 eV on its k-mesh, though a mesh can miss the band edges.", "d is half of χ⁽²⁾, in Voigt's notation with x along a, y along b and z normal to both. Symmetry, and Kleinman's at low frequency, gives the entries that aren't listed, and all change sign in the inverted crystal.", "A powder's d is Kurtz and Perry's root mean square over orientations, which ignores phase matching. The largest d is a size, without its sign.", "The values leave out spin–orbit coupling.", "The remaining notes are on the crystal's structure and ground state.", "Without spin–orbit coupling, a narrow gap in r²SCAN+rVV10 of a compound of Sb, Te, Hg or Tl can be too wide as well as too narrow."], "values": {"powder_d_pm_per_V": 390, "largest_d_with_pump_and_harmonic_polarised_alike_pm_per_V": 664, "light_polarised_for_that_d": "at θ = 89° from z and φ = 52° from x", "d_pm_per_V": {"d12": 537, "d33": -251, "d11": 205, "d32": 14.5, "d31": 13.4, "d13": -7.67}, "refractive_indices_for_light_polarised": {"at θ = 12° from z and φ = 180° from x": 3.167, "at θ = 78° from z and φ = 0° from x": 3.479, "along b": 3.975}, "miller_ratio_pm_per_V": 0.247}, "structure": {"cell": {"a": 4.486, "b": 4.326, "c": 6.294, "beta": 92.11}, "sites": [["Ca", "1a", 0, 0, 0], ["Ge", "1b", 0.4257, 0.5, 0.5452], ["Te", "1a", 0.0147, 0, 0.5034], ["Te", "1b", 0.4964, 0.5, 0.988]], "relaxed_in": "r²SCAN+rVV10", "starting_structure": "a calculated one from the Alexandria database"}, "ground_state": {"method": "r²SCAN+rVV10", "program": "dft", "energy_above_hull_meV_per_atom": 47, "magnetic_order": "none"}, "notes_on_the_results": {"notes": ["Miller's ratio is the powder's d over the cube of the mean linear susceptibility. The run bounds its own numerical error at 0.50 pm/V in an entry of d."]}, "run_times": {"this_property": ["r²SCAN DFPT Raman tensors and χ⁽²⁾ with their ground state (4 atoms, 120 k-points, 1,890-point k-mesh for the density and further k-points of its own for the field's response): 21 min on 16 vCPUs (Intel Xeon)."]}}